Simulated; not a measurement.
{"series": "O between two crystals of Mo-terminated Mo3Al(001)", "what_changes": "its amount", "about": "These values are gathered from the members' own records, and the series may have further members that aren't given here. A pair of members is compared in the methods that have both. The methods disagree on it if two put it in opposite orders, each by more than any stated margin, and it's otherwise too close to tell if one is within that margin. Signs are counted likewise. A percentage is null where the mean size is within the margin. Agreement between methods doesn't show that they're right.", "quantities": [{"quantity": "the specific resistance at 300 K, in fΩ m²", "methods_and_checks": ["Landauer transmission at zero bias between perfect leads, by plane-wave DFT, with every method on one structure. The value is 1/G − (1/G₁ + 1/G₂)/2, where G₁ and G₂ are the ballistic conductances of the two leads alone. A join with foreign atoms is in the lowest form that was found with the conductors' faces free to rearrange, and not as a process would leave it. Leads of one conductor are aligned or twinned, so their clean join has no ordinary grain boundary and little or no resistance, whereas two conductors' has its own. Its values can differ twofold between nearly tied forms, or between repeats. This method missed its lab check. On sharp joins of 27 pairs of elemental metals, the main method differed from the resistances measured in cold, mostly sputtered multilayers by a factor of 1.8 on average, with 16 too high, and several off by over threefold. A magnet counted by a quarter of the sum of its two spins' resistances. Without the 4 pairs that mix most in those samples the mean factor was 1.6. Where two pairs' measurements differ by over 75%, it ordered them rightly 83% of the time. Through a layer of h-BN it was many orders of magnitude under the one measurement, whose transferred sheet may not have been in clean contact. We found no usable measurement for a conducting liner, a residue or a compound's join."], "members": [{"member": "about 3 O atoms per nm²", "note": "It has 2.7 per nm². From the bottom up, the repeat's layers of atoms around the O are 6 Mo + 3 Al / 3 Mo / 6 Mo + 3 Al / 3 Mo + 1 O / 1 O / 6 Mo + 3 Al / 3 Mo / 6 Mo + 3 Al, with 1.2, 1.2, 1.2, 0.7, 0.7, 1.2 and 1.3 Å between their mean heights. The plane there that the fewest bonds between the leads' atoms cross has 78% as many as in the lower crystal, counting a bond as fading from 2.85 to 3.18 Å. Other forms, in r²SCAN: 1.39 (0.00 J/m² higher) and 1.28 (0.01 J/m² higher).", "r²SCAN": 1.3, "PBEsol": 1.32, "LAK": 1.29}, {"member": "about 7.5 O atoms per nm²", "note": "It has 8.2 per nm². From the bottom up, the repeat's layers of atoms around the O are 3 Mo / 6 Mo + 3 Al / 3 Mo / 6 Mo + 3 Al + 1 O (over 0.7 Å) / 4 O + 2 Al + 1 Mo (over 0.8 Å) / 8 Mo + 1 Al + 1 O (over 0.7 Å) / 3 Mo / 6 Mo + 3 Al / 3 Mo, with 1.3, 1.3, 1.3, 1.5, 1.4, 1.3, 1.2 and 1.2 Å between their mean heights. The plane there that the fewest bonds between the leads' atoms cross has 48% as many as in the lower crystal, counting a bond as fading from 2.85 to 3.18 Å. Other forms, in r²SCAN: 2.87 (0.01 J/m² higher) and 2.61 (0.01 J/m² higher).", "r²SCAN": 2.91, "PBEsol": 2.88, "LAK": 2.88}], "agreement": {"margin": 0.02, "all methods": {"on_each_member's_sign": {"agree": 2, "disagree": 0}, "on_each_pair's_order": {"agree": 1, "disagree": 0}}, "PBEsol against r²SCAN": {"on_each_member's_sign": {"agree": 2, "disagree": 0}, "on_each_pair's_order": {"agree": 1, "disagree": 0}, "mean_difference": -0.005, "mean_absolute_difference_as_percent_of_the_mean_size": 1.2, "mean_absolute_difference_in_changes_between_members_as_percent_of_their_mean_size": 3.1}, "LAK against r²SCAN": {"on_each_member's_sign": {"agree": 2, "disagree": 0}, "on_each_pair's_order": {"agree": 1, "disagree": 0}, "mean_difference": -0.02, "mean_absolute_difference_as_percent_of_the_mean_size": 1.0, "mean_absolute_difference_in_changes_between_members_as_percent_of_their_mean_size": 1.2}}}, {"quantity": "the least work of separation that was found, with the foreign atoms free to take either face, in J/m²", "methods_and_checks": ["Plane-wave DFT, at 0 K, with the other methods as single points. A join with foreign atoms is in the lowest form that was found with the conductors' faces free to rearrange, and not as a process would leave it. Leads of one conductor are aligned or twinned, so their clean join has no ordinary grain boundary and little or no resistance, whereas two conductors' has its own. Its values can differ twofold between nearly tied forms, or between repeats. The work of separation is the least that was found for a cut at the join, with the foreign atoms free to take any place on either face, so a fast crack may need more. The leads' atoms only relax after each such move, though that can rebuild a face. None comes from or goes to the bulk on parting, so the faces keep any vacancies of the join. Works of adhesion missed our lab check, on 12 similar pairs, nearly all with Cu. Clean cells at 0 K differed from the measurements, most of which were made hot, by 99% of their size on average (10 too high)."], "members": [{"member": "about 3 O atoms per nm²", "note": "It has 2.7 per nm². From the bottom up, the repeat's layers of atoms around the O are 6 Mo + 3 Al / 3 Mo / 6 Mo + 3 Al / 3 Mo + 1 O / 1 O / 6 Mo + 3 Al / 3 Mo / 6 Mo + 3 Al, with 1.2, 1.2, 1.2, 0.7, 0.7, 1.2 and 1.3 Å between their mean heights. The plane there that the fewest bonds between the leads' atoms cross has 78% as many as in the lower crystal, counting a bond as fading from 2.85 to 3.18 Å.", "r²SCAN": 4.26, "PBEsol": 4.46, "RPBE": 3.53}, {"member": "about 7.5 O atoms per nm²", "note": "It has 8.2 per nm². From the bottom up, the repeat's layers of atoms around the O are 3 Mo / 6 Mo + 3 Al / 3 Mo / 6 Mo + 3 Al + 1 O (over 0.7 Å) / 4 O + 2 Al + 1 Mo (over 0.8 Å) / 8 Mo + 1 Al + 1 O (over 0.7 Å) / 3 Mo / 6 Mo + 3 Al / 3 Mo, with 1.3, 1.3, 1.3, 1.5, 1.4, 1.3, 1.2 and 1.2 Å between their mean heights. The plane there that the fewest bonds between the leads' atoms cross has 48% as many as in the lower crystal, counting a bond as fading from 2.85 to 3.18 Å.", "r²SCAN": 2.9, "PBEsol": 2.92, "RPBE": 2.04}], "agreement": {"margin": 0.05, "all methods": {"on_each_member's_sign": {"agree": 2, "disagree": 0}, "on_each_pair's_order": {"agree": 1, "disagree": 0}}, "PBEsol against r²SCAN": {"on_each_member's_sign": {"agree": 2, "disagree": 0}, "on_each_pair's_order": {"agree": 1, "disagree": 0}, "mean_difference": 0.11, "mean_absolute_difference_as_percent_of_the_mean_size": 3.1, "mean_absolute_difference_in_changes_between_members_as_percent_of_their_mean_size": 13.2}, "RPBE against r²SCAN": {"on_each_member's_sign": {"agree": 2, "disagree": 0}, "on_each_pair's_order": {"agree": 1, "disagree": 0}, "mean_difference": -0.795, "mean_absolute_difference_as_percent_of_the_mean_size": 22.2, "mean_absolute_difference_in_changes_between_members_as_percent_of_their_mean_size": 9.6}}}]}